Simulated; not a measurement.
{"film": "Ru", "face": "Ru(10-15)", "precursor": "Ru(tmm)(CO)3", "co_reactants": ["O3", "H2"], "abbreviations": {"tmm": "trimethylenemethane, C4H6"}, "about": "A calculated cycle of thermal atomic layer deposition (ALD), in growth on one face of the film itself, so it says nothing of nucleation on another material. Its values are calculated, and use a measurement only where they say so. The precursor and the process may never have been tried, and volatility wasn't calculated. * marks an adsorbed species, (g) a gas and (s) a solid. Formulas show which atoms are joined, and no multiple bonds.", "caveat": "In rev-vdW-DF2's tests of this slab with Cl, CO and an adatom, a finer k-mesh than the energies' moved an energy of adsorption by up to 0.01 eV (0.6%), a wider cell (where the site was the same) by 0.01 eV (0.6%), and more held layers by 0.13 eV (7.0%), where the percentages are of those energies' mean size.", "series": ["Thermal ALD on Ru(10-15) with O3 and then H2, in which the metal's precursor changes", "Thermal ALD on Ru(10-15) from Ru(tmm)(CO)3, in which the co-reactant changes", "Thermal ALD from Ru(tmm)(CO)3 and O3 and then H2, in which the film or its face changes"], "conditions": "Ru(tmm)(CO)3 at 10 Pa for 2 s, then O3 at 100 Pa for 10 s, then H2 at 100 Pa for 10 s, each followed by 5 s in vacuum.", "method": {"slab": "The slab was cut from the crystal at rev-vdW-DF2's lattice (a = 2.711, c = 4.276 Å), and is 7.2 Å thick, with its lowest 50% of atoms held. It has narrow (0001) terraces, between steps of both close-packed sorts.", "dft": "Plane-wave PAW DFT in our DFT code. Each adsorbed fragment and each step was calculated alone on a slab about 11 to 14 Å wide. Learned potentials proposed poses and paths, and rev-vdW-DF2 gave the structures and the adsorbates' harmonic vibrations. r²SCAN+rVV10, optB88-vdW and RPBE are single points on those. optB88-vdW is close kin to rev-vdW-DF2, so their agreement shows little. RPBE has no dispersion, and can leave a molecule unbound on those structures, which acts as a false barrier to its landing, so its kinetics means little for bulky precursors.", "network": "The steps were listed by rule: the loss of each ligand, the scissions of small fragments, chosen transfers of H and of ligands, and the ways to volatile products. A step outside that list may be faster. A metal complex or silane that any of our cycles doses is taken only in the pose in which it lands, even where a step makes it on the face. Some have a form that is lower by 0.2 to about 2 eV, so such a step can be far too slow. A larger ligand breaks down only by the one or two routes that a rough search with the learned potential PET-MAD found easiest, and takes H in one order. That choice matters: for one Ru precursor, adding other cycles' carbon fragments cut the growth 7 to 600 times, and the precursor's own deposition thousands of times.", "rates": "Harmonic transition-state theory, on the adsorbates' own modes less a saddle's lowest, with those under 50 cm⁻¹ raised to that, and ideal gases with their full entropy. There's no tunnelling, and equivalent paths count once. Diffusion and a molecule's landing in its adsorbed state are assumed to have no barrier. An atom joins or leaves a solid, with no barrier, as a bare adatom. On a flat face a lone one usually lies well above the solid, so the last ligand may leave more easily at a real step or island. A metal atom can also do so with one of the face's O, as at a kink, and in a further run with one halogen. Either can give etching, which may or may not be real. Where DFT's layers of a compound film's own elements, or of Al or Zn, gather into islands, atoms also pass straight between those and the solids, which can speed etching as well as growth, though a step's values are a lone adatom's. Other atoms first have to leave theirs.", "simulation": "Our own mean-field rate equations, with 15 sites a nm² and nothing fitted to measurements, ran from the clean face for up to 100 cycles. Residues can go on building up for thousands, so even a growth that isn't marked as still changing may later fall, or stop. By-products never return, one with a metal, Si or B but no C or H leaves no faster than its vapour pressure in that functional allows (where it isn't also a reactant, and the calculated solids and 100 Pa of O2 can make it up; RPBE's is often many powers of ten above the others', and can give false etching), and the face keeps its structure. In a cycle, residues stay on top and block the face, and a solid that their chemical potentials favour is only noted. The precursor was also run by itself, on the steps that all its cycles on this face share, and once more with its metal's carbides, nitrides, oxides and phosphides free to grow and one atomic layer of the film within reach. Any carbon of its own can also become graphite, with no barrier, in a third such run, and in no other. In those three its own O, and its N except on a nitride, are crowded as its other fragments are. No other solid has a surface of its own, so the model can miss the growth of an oxide that ends a real window. The cycles ended sooner only where they repeated exactly, or were very slow to integrate. Any others are marked as still changing if their deposit varied by over 5% plus 0.005 atoms a nm² in the last 30, unless they swing. A swing's mean can depend on the time steps. Bare foreign adatoms that are under 1e-20 a site name no solid, unless the face also holds islands of them, or bare carbon chains.", "crowding": "A fragment's binding weakens as in DFT's layers of it, or of one with the same two or more atoms other than H, and steeply beyond the densest, which a small cell can make too sharp for a large ligand. Any other, and NH3, is raised by the layer's spreading pressure times its van der Waals footprint, and if it's volatile by at most its binding. Any attraction in DFT's layers is left out, unless single atoms gather into islands. A gas with a calculated vapour pressure counts as volatile above 1e-4 Pa, a sharp switch that can itself start or stop the growth. Only this cycle's own layers lend their curves, so another cycle on this face may crowd the same fragment differently. A molecule that may lie on top of the layer takes almost no room, so one that evaporates slowly can pile up past a layer. A metal complex's saddle is raised as its reactants are, and any other by the mean of its two sides. There are no hydrogen bonds between unlike species, so NH3 and H2O are hindered too much. In 5678 of our rev-vdW-DF2 calculations of a fragment or a saddle in a layer of another, made after this rule was chosen, the mean rise was 0.52 eV, and 0.80 eV by this rule, whose mean error was 0.50 eV (77% of the rises' mean size). 40% of those layers were of O, CO, Cl or F, and 75% on pure metals. A full layer can jam, since a step's products need their whole size in it, which can give a false lack of growth. Growth can be very sensitive to those sizes: making one residue 7% smaller cut one cycle's a hundredfold, and giving fragments that differ only in H their own sizes, in place of one, moved some onsets by over 200 K, in several functionals alike. The model also assumes that H crowds only H, that bare metal atoms crowd only each other, that a co-reactant's own O, N, halogen, Si, B, Al or Zn species crowd only each other (but for O beside a halide or oxide precursor), and that all the rest crowd each other. In DFT's layers those groups do crowd each other. The assumption stands in for a real layer's defects and for reactions on top of it, so the groups' amounts can add up to more than a real face holds. One further run has a single group. Where a layer was calculated in two cells, and its lone fragment binds more strongly in the wider one than in the narrower, that gain is left out, as is any smaller repulsion. Here an adsorbed metal atom with two or more O and nothing else is crowded as those O are, since by its footprint it would take the place of a layer of O. DFT's few cells of such oxides among O crowd them less than that, so their escape may be underestimated."}, "checks_against_measurements": ["This model missed our pass mark against published processes (70% of each outcome right, and temperatures within 50 K, better than guessing their median and 75% in order). So did an earlier version, whose cases guided its changes. It ran at its own doses, on flat faces, and is fitted to no case, but wasn't built blind to any. Growth counted, self-limited or not, at any temperature that the paper tried, unless one foreign solid stayed favoured. The figures are rev-vdW-DF2's. Its new cases are too few for a pass. Of 6 processes that grew the metal, it grew it in 3, but all of those are just old cases with one more dose. In 6 that grew an oxide or a nitride, it grew no metal, but nothing else either. For 7 precursors, its temperatures of decomposition were a mean 219 K from the published ones (42% of the absolute temperature; +162 K with its sign), or 120 K (23%; +40 K) if their carbon can become graphite, against 85 K for guessing their median. Many of the published ones are only upper bounds, and one is disputed. On the old cases, which are no test of the changes, it grew the metal in 19 of the 24 that did (RPBE in 4, and rev-vdW-DF2 in 2 if every adsorbate crowds every other), and wrongly in 3 of the 11 that didn't. It was off by 78 K (16%; +58 K) in 18 lowest reported temperatures of growth, against 47 K for guessing, and by 267 K (50%; +255 K) in 8 of decomposition, or 126 K (24%; +37 K) with graphite, against 86 K. Temperatures outside 50 to 650 °C count as those ends, and without graphite 9 of the 15 precursors didn't decompose below 650 °C. Most of the processes that grew the metal burn the ligands of Ru, Rh or Ir, and none confirms the model's growth from a chloride, or of a silicide or an aluminide.", "Against the tabulated enthalpies of 26 whole reactions of 12 precursors (halides, carbonyls and RuO₄), for each molecule of precursor, the mean absolute error was 1.57 eV (47% of the mean size) in rev-vdW-DF2, 1.59 (47%) in r²SCAN+rVV10, 1.94 (57%) in optB88-vdW and 1.76 (52%) in RPBE. Every one was too far uphill in every method, so the methods' spread doesn't show this error. VASP repeated three of them in all but RPBE, and was a further 0.05 to 0.36 eV uphill (2% to 13% of the error). In rev-vdW-DF2, 93 differences between them of over 0.3 eV (5.1 on average) were 15% off, and 95% had the right sign. So rev-vdW-DF2 missed our pass mark (0.5 eV and 15%). For 3 that burn two precursors' ligands, the mean absolute error was 5.53 eV (8.9% of the mean size) in rev-vdW-DF2, 4.46 (7.1%) in r²SCAN+rVV10, 5.67 (9.1%) in optB88-vdW and 4.88 (7.8%) in RPBE. So rev-vdW-DF2 missed our pass mark (the same).", "Against 15 barriers of small molecules on Ru, Rh, Ir and NiAl, derived from measurements (three are those of functionals that match molecular beams, one of them RPBE), the mean absolute error was 0.41 eV (46% of the mean size) in rev-vdW-DF2, 0.50 (55%) in r²SCAN+rVV10, 0.35 (39%) in optB88-vdW and 0.16 (18%) in RPBE. On average rev-vdW-DF2 put the 7 from the gas 0.56 eV (77%) too low, the 5 splittings on the surface 0.29 eV (31%) too low and the 3 recombinations 0.28 eV (22%) too high. In rev-vdW-DF2, 29 differences between them of over 0.2 eV (0.87 on average) were 58% off, and 86% had the right sign. So rev-vdW-DF2 missed our pass mark (0.2 eV and 25%, with differences under 50% off and 85% right in sign). RPBE met it. Trends between faces are barely tested. No measured case had a halogen, a precursor or a large ligand, or was on Mo or a silicide.", "Against 9 binding energies of H, O and small molecules on Ru, Rh and Ir, derived from measurements, the mean absolute error was 0.33 eV (29% of the mean size) in rev-vdW-DF2, 0.49 (43%) in r²SCAN+rVV10, 0.33 (29%) in optB88-vdW and 0.29 (25%) in RPBE. In rev-vdW-DF2, all of them were too strong. RPBE's error is mostly that of NH₃ and two alkanes, which it binds too weakly or not at all. In rev-vdW-DF2, 7 differences between them of over 0.2 eV (0.61 on average) were 25% off, and 100% had the right sign. So rev-vdW-DF2 missed our pass mark (0.2 eV and 25%, with differences under 50% off and 85% right in sign). Trends between faces are barely tested. No measured case had a halogen, a precursor or a large ligand, or was on Mo or a compound."], "this_network": {"fragments": 76, "steps": {"with a saddle": 133, "with no saddle on their lowest proposed path": 2, "with an estimated top": 3}, "layers": 11}, "how_steps_are_given": "Each functional's list is the reaction energy and the barrier (electronic, in eV), and log10 of the rate constant per second at 200, 300 and 400 °C. All are for the bare face, and count from reactants that lie apart, so crowding changes them. A rate is the constant times each reactant's coverage, and a landing's is for one site at its dose's pressure. The bonds and the prefactor are rev-vdW-DF2's, and the prefactor goes with the electronic barrier at 300 °C. The lists of fastest steps rank only scissions, chosen transfers and desorption, and not additions or most other reverse steps, which may be faster.", "cycle": {"simulation": "rev-vdW-DF2's at 275 °C", "outcome": "self-limited growth", "its last cycle's balance for each Ru atom, to two figures, without traces but with side reactions, which an endless supply of gas can make huge": "Ru(tmm)(CO)3(g) + 3.5e+06 O3(g) + 0.2 H2(g) → Ru(s) + 3.8 CO2(g) + 3.2 CO(g) + 5.2e+06 O2(g) + 3.2 H2O(g)", "route": "One closed route along that cycle's net flows, for one unit of Ru. Others run beside it, so its net reaction needn't be the balance. On balance this route takes up no H2.", "net": {"reaction": "Ru(tmm)(CO)3(g) + 11/3 O3(g) → Ru(s) + 4 CO2(g) + 3 CO(g) + 3 H2O(g)", "electronic energy, and free energy at 200, 300 and 400 °C with each gas at 1 bar, in eV": {"rev-vdW-DF2": [-25.57, -29.15, -29.9, -30.64], "r²SCAN+rVV10": [-26.97, -30.55, -31.3, -32.04], "optB88-vdW": [-25.79, -29.37, -30.12, -30.86], "RPBE": [-25.97, -29.55, -30.3, -31.03]}, "agreement": "The functionals agree on the sign at 300 °C, where they differ by up to 1.40 eV, or 5% of its mean size.", "by_other_methods": {"about": "Enthalpy at 298 K, partly from measurement. The gases and the solid's free atoms are in each method, in Gaussians, with rev-vdW-DF2's vibrations. The atoms condense by their elements' measured enthalpies of sublimation (CRC Handbook, 2000), and a compound forms from its elements in rev-vdW-DF2. It has no spin–orbit coupling, whose lowering of a heavy atom would put deposition further downhill. No rate or simulation uses it. Against the tabulated enthalpies of 12 reductions of gaseous halides and oxides by H₂, the mean absolute error was 0.46 eV (20% of the mean size) in ωB97M-V, 0.55 (23%) in ωB97M(2) and 0.35 (15%) in CCSD(T). So ωB97M-V missed our pass mark (0.5 eV and 15%). On the 26 reactions by which the slabs' methods were checked, the mean absolute error was 0.72 eV (21% of the mean size) in ωB97M-V, 0.85 (25%) in ωB97M(2) and 0.32 (9.4%) in CCSD(T). On the 3 that burn ligands, the mean absolute error was 1.68 eV (2.7% of the mean size) in ωB97M-V, 1.68 (2.7%) in ωB97M(2) and 0.32 (2.1%) in CCSD(T) (on the 1 that gave a value). No scored case had Rh or Ir.", "enthalpy_at_25_°C_eV": {"CCSD(T)": -28.83, "ωB97M-V": -30.15, "ωB97M(2)": -29.18}}}, "doses": [{"dose": "Ru(tmm)(CO)3", "sum": "Ru(tmm)(CO)3(g) → Ru(s) + 3 CO(g) + 3 H2(g) + 2 C2*", "steps": [{"step": "Ru(tmm)(CO)3(g) → Ru(tmm)(CO)3*", "rev-vdW-DF2": [-4.77, 0.0, 3.7, 3.7, 3.6], "r²SCAN+rVV10": [-5.42, 0.0, 3.7, 3.7, 3.6], "optB88-vdW": [-4.58, 0.0, 3.7, 3.7, 3.6], "RPBE": [-2.24, 0.0, 3.7, 3.7, 3.6]}, {"step": "Ru(tmm)(CO)3* → Ru(CO)3* + tmm*", "note": "Its lowest proposed path had no saddle. Any further barrier is the height of a pose on that path over the lowest one.", "rev-vdW-DF2": [-0.83, 0.25, 12.3, 12.6, 12.9], "r²SCAN+rVV10": [-0.87, 0.26, 12.2, 12.6, 12.9], "optB88-vdW": [-0.87, 0.34, 11.3, 11.8, 12.2], "RPBE": [-1.05, 12.9, 13.1, 13.1], "log10_prefactor": 14.8}, {"step": "Ru(CO)3* → Ru(CO)2* + CO*", "rev-vdW-DF2": [-0.32, 0.03, 12.9, 13.0, 13.0], "r²SCAN+rVV10": [-0.32, 0.05, 12.7, 12.8, 12.9], "optB88-vdW": [-0.2, 0.03, 13.0, 13.0, 13.1], "RPBE": [-0.12, 0.01, 13.0, 13.1, 13.1], "bonds_at_the_saddle": "Ru–C 2.19 Å", "log10_prefactor": 13.3}, {"step": "tmm* → CH2C(CH)CH2* + H*", "rev-vdW-DF2": [-0.32, 0.62, 8.3, 9.2, 9.8], "r²SCAN+rVV10": [-0.43, 0.61, 8.4, 9.3, 9.9], "optB88-vdW": [-0.13, 7.3, 8.4, 9.1], "RPBE": [-0.06, 0.84, 6.0, 7.2, 8.1], "bonds_at_the_saddle": "C–H 1.66 Å", "log10_prefactor": 14.6}, {"step": "CH2C(CH)CH2* → CH2C(C)CH2* + H*", "rev-vdW-DF2": [-0.76, 0.03, 13.0, 13.1, 13.1], "r²SCAN+rVV10": [-0.81, 0.02, 13.0, 13.1, 13.1], "optB88-vdW": [-0.8, 0.03, 13.0, 13.1, 13.1], "RPBE": [-0.77, 0.04, 13.0, 13.1, 13.1], "bonds_at_the_saddle": "C–H 1.45 Å", "log10_prefactor": 13.3}, {"step": "CH2C(C)CH2* → CH2C(C)CH* + H*", "rev-vdW-DF2": [0.58, 1.2, 1.8, 3.8, 5.3], "r²SCAN+rVV10": [0.55, 1.24, 1.4, 3.5, 5.0], "optB88-vdW": [0.63, 1.28, 1.0, 3.2, 4.7], "RPBE": [0.62, 1.26, 1.2, 3.3, 4.8], "bonds_at_the_saddle": "C–H 1.63 Å", "log10_prefactor": 14.4}, {"step": "CH2C(C)CH* → CH2C(C)C* + H*", "rev-vdW-DF2": [-0.11, 0.54, 9.0, 9.8, 10.3], "r²SCAN+rVV10": [-0.21, 0.5, 9.4, 10.1, 10.6], "optB88-vdW": [-0.01, 0.66, 7.7, 8.7, 9.4], "RPBE": [0.01, 0.69, 7.4, 8.5, 9.2], "bonds_at_the_saddle": "C–H 1.65 Å", "log10_prefactor": 14.5}, {"step": "Ru(CO)2* → Ru(CO)* + CO*", "rev-vdW-DF2": [-0.23, 0.05, 11.8, 12.0, 12.0], "r²SCAN+rVV10": [-0.3, 0.03, 12.1, 12.2, 12.2], "optB88-vdW": [-0.16, 0.02, 12.1, 12.2, 12.2], "RPBE": [0.05, 0.05, 11.8, 11.9, 12.0], "bonds_at_the_saddle": "Ru–C 2.24 Å", "log10_prefactor": 12.4}, {"step": "CH2C(C)C* → CHC(C)C* + H*", "rev-vdW-DF2": [0.63, 1.08, 3.4, 5.1, 6.3], "r²SCAN+rVV10": [0.61, 1.11, 3.1, 4.9, 6.1], "optB88-vdW": [0.7, 1.19, 2.2, 4.2, 5.5], "RPBE": [0.7, 1.22, 2.0, 4.0, 5.3], "bonds_at_the_saddle": "C–H 1.72 Å", "log10_prefactor": 14.7}, {"step": "CHC(C)C* → CHCC* + C*", "rev-vdW-DF2": [-1.18, 0.61, 7.2, 8.3, 9.1], "r²SCAN+rVV10": [-1.29, 0.68, 6.5, 7.8, 8.6], "optB88-vdW": [-1.16, 0.69, 6.4, 7.6, 8.5], "RPBE": [-1.2, 0.67, 6.6, 7.8, 8.6], "bonds_at_the_saddle": "C–C 1.91 Å", "log10_prefactor": 13.7}, {"step": "CHCC* → CCC* + H*", "rev-vdW-DF2": [0.32, 1.21, 1.6, 3.7, 5.1], "r²SCAN+rVV10": [0.29, 1.21, 1.6, 3.7, 5.1], "optB88-vdW": [0.36, 1.29, 0.8, 3.0, 4.5], "RPBE": [0.42, 1.33, 0.3, 2.6, 4.2], "bonds_at_the_saddle": "C–H 1.57 Å", "log10_prefactor": 14.3}, {"step": "Ru(CO)* → Ru* + CO*", "rev-vdW-DF2": [-0.05, 10.5, 10.8, 11.1], "r²SCAN+rVV10": [-0.1, 10.5, 10.8, 11.1], "optB88-vdW": [-0.01, 10.5, 10.9, 11.1], "RPBE": [0.27, 0.27, 9.6, 10.1, 10.5], "bonds_at_the_saddle": "Ru–O 2.94 Å", "log10_prefactor": 12.5}, {"step": "CCC* → C2* + C*", "rev-vdW-DF2": [-0.92, 0.94, 3.4, 5.1, 6.3], "r²SCAN+rVV10": [-1.08, 0.9, 3.9, 5.5, 6.6], "optB88-vdW": [-0.82, 1.04, 2.4, 4.2, 5.5], "RPBE": [-0.85, 1.0, 2.8, 4.6, 5.9], "bonds_at_the_saddle": "C–C 1.91 Å", "log10_prefactor": 13.4}, {"step": "CO* → CO(g)", "times": "3", "rev-vdW-DF2": [2.17, 2.17, -6.0, -2.1, 0.7], "r²SCAN+rVV10": [2.4, 2.4, -8.5, -4.1, -1.1], "optB88-vdW": [2.03, 2.03, -4.6, -0.9, 1.7], "RPBE": [1.42, 1.42, 2.0, 4.5, 6.3], "log10_prefactor": 17.0}, {"step": "2 C* → C2*", "rev-vdW-DF2": [-0.15, 1.61, -4.4, -1.4, 0.7], "r²SCAN+rVV10": [-0.09, 1.7, -5.4, -2.3, 0.0], "optB88-vdW": [-0.25, 1.46, -2.9, -0.1, 1.8], "RPBE": [-0.17, 1.54, -3.7, -0.8, 1.2], "bonds_at_the_saddle": "C–C 2.25 Å", "log10_prefactor": 12.7}, {"step": "2 H* → H2*, with no saddle by assumption", "times": "3", "note": "Many starts of H2* fell apart as they relaxed on the learned potential PET-MAD, so the simulation lets it split and rejoin with no saddle, beside any path that has one. DFT didn't test that.", "reaction_energy_eV": {"rev-vdW-DF2": 0.68, "r²SCAN+rVV10": 0.75, "optB88-vdW": 0.67, "RPBE": 0.64}}, {"step": "H2* → H2(g)", "times": "3", "rev-vdW-DF2": [0.61, 0.61, 7.9, 9.0, 9.7], "r²SCAN+rVV10": [0.76, 0.76, 6.3, 7.6, 8.5], "optB88-vdW": [0.55, 0.55, 8.5, 9.5, 10.1], "RPBE": [0.41, 0.41, 10.0, 10.7, 11.1], "log10_prefactor": 14.3}, {"step": "Ru* → Ru(s)", "reaction_energy_eV": {"rev-vdW-DF2": -0.42, "r²SCAN+rVV10": -0.42, "optB88-vdW": -0.39, "RPBE": -0.36}}]}, {"dose": "O3", "sum": "11/3 O3(g) + 2 C2* → 4 CO2(g) + 3 O*", "steps": [{"step": "O3(g) → O3*", "times": "11/3", "rev-vdW-DF2": [-4.0, 0.0, 5.1, 5.0, 5.0], "r²SCAN+rVV10": [-4.37, 0.0, 5.1, 5.0, 5.0], "optB88-vdW": [-4.08, 0.0, 5.1, 5.0, 5.0], "RPBE": [-3.33, 0.0, 5.1, 5.0, 5.0]}, {"step": "O3* → O2* + O*, with no saddle by assumption", "times": "11/3", "note": "Many starts of O3* fell apart as they relaxed on the learned potential PET-MAD, so the simulation lets it split and rejoin with no saddle, beside any path that has one. DFT didn't test that.", "reaction_energy_eV": {"rev-vdW-DF2": -3.34, "r²SCAN+rVV10": -3.54, "optB88-vdW": -3.36, "RPBE": -3.2}}, {"step": "O2* → 2 O*, with no saddle by assumption", "times": "11/3", "note": "Many starts of O2* fell apart as they relaxed on the learned potential PET-MAD, so the simulation lets it split and rejoin with no saddle, beside any path that has one. DFT didn't test that.", "reaction_energy_eV": {"rev-vdW-DF2": -3.57, "r²SCAN+rVV10": -3.83, "optB88-vdW": -3.57, "RPBE": -3.41}}, {"step": "C2* + O* → CCO*", "times": "2", "rev-vdW-DF2": [0.94, 2.08, -9.1, -5.3, -2.5], "r²SCAN+rVV10": [1.05, 2.27, -11.1, -6.9, -3.9], "optB88-vdW": [0.93, 2.06, -9.0, -5.1, -2.4], "RPBE": [0.85, 2.01, -8.4, -4.7, -2.0], "bonds_at_the_saddle": "C–O 1.93 Å", "log10_prefactor": 13.0}, {"step": "CCO* → CO* + C*", "times": "2", "rev-vdW-DF2": [-0.47, 0.57, 8.2, 9.2, 9.9], "r²SCAN+rVV10": [-0.55, 0.64, 7.4, 8.6, 9.4], "optB88-vdW": [-0.4, 0.54, 8.5, 9.5, 10.2], "RPBE": [-0.33, 0.44, 9.6, 10.4, 10.9], "bonds_at_the_saddle": "C–C 1.89 Å", "log10_prefactor": 14.2}, {"step": "C* + O* → CO*", "times": "2", "rev-vdW-DF2": [0.33, 1.22, -0.2, 2.0, 3.6], "r²SCAN+rVV10": [0.4, 1.34, -1.5, 1.0, 2.7], "optB88-vdW": [0.28, 1.19, 0.2, 2.4, 3.9], "RPBE": [0.35, 1.28, -0.9, 1.5, 3.2], "bonds_at_the_saddle": "C–O 1.93 Å", "log10_prefactor": 12.8}, {"step": "CO* + O* → CO2*", "times": "4", "rev-vdW-DF2": [0.99, 1.53, -3.2, -0.3, 1.6], "r²SCAN+rVV10": [1.0, 1.62, -4.2, -1.2, 0.9], "optB88-vdW": [0.97, 1.52, -3.1, -0.3, 1.7], "RPBE": [0.99, 1.55, -3.4, -0.5, 1.5], "bonds_at_the_saddle": "O–C 1.83 Å", "log10_prefactor": 13.1}, {"step": "CO2* → CO2(g)", "times": "4", "rev-vdW-DF2": [1.19, 1.19, 3.8, 6.0, 7.5], "r²SCAN+rVV10": [1.48, 1.48, 0.7, 3.4, 5.3], "optB88-vdW": [1.13, 1.13, 4.4, 6.5, 7.9], "RPBE": [13.0, 13.1, 13.1], "log10_prefactor": 16.4}]}, {"dose": "H2", "sum": "3 H2(g) + 3 O* → 3 H2O(g)", "steps": [{"step": "H2(g) → H2*", "times": "3", "rev-vdW-DF2": [-0.61, 0.0, 5.8, 5.7, 5.7], "r²SCAN+rVV10": [-0.76, 0.0, 5.8, 5.7, 5.7], "optB88-vdW": [-0.55, 0.0, 5.8, 5.7, 5.7], "RPBE": [-0.41, 0.0, 5.8, 5.7, 5.7]}, {"step": "H2* → 2 H*, with no saddle by assumption", "times": "3", "note": "Many starts of H2* fell apart as they relaxed on the learned potential PET-MAD, so the simulation lets it split and rejoin with no saddle, beside any path that has one. DFT didn't test that.", "reaction_energy_eV": {"rev-vdW-DF2": -0.68, "r²SCAN+rVV10": -0.75, "optB88-vdW": -0.67, "RPBE": -0.64}}, {"step": "H* + O* → OH*", "times": "3", "rev-vdW-DF2": [0.39, 1.27, 0.4, 2.7, 4.3], "r²SCAN+rVV10": [0.43, 1.38, -0.8, 1.6, 3.4], "optB88-vdW": [0.38, 1.32, -0.2, 2.2, 3.9], "RPBE": [0.34, 1.34, -0.4, 2.0, 3.7], "bonds_at_the_saddle": "O–H 1.42 Å", "log10_prefactor": 13.8}, {"step": "OH* + H* → H2O*", "times": "3", "rev-vdW-DF2": [0.83, 1.33, -0.3, 2.0, 3.7], "r²SCAN+rVV10": [0.91, 1.45, -1.6, 1.0, 2.8], "optB88-vdW": [0.84, 1.39, -0.9, 1.5, 3.3], "RPBE": [0.77, 1.46, -1.8, 0.8, 2.7], "bonds_at_the_saddle": "O–H 1.33 Å", "log10_prefactor": 13.7}, {"step": "H2O* → H2O(g)", "times": "3", "rev-vdW-DF2": [0.84, 0.84, 6.6, 8.0, 9.0], "r²SCAN+rVV10": [1.0, 1.0, 4.9, 6.6, 7.8], "optB88-vdW": [0.83, 0.83, 6.7, 8.1, 9.0], "RPBE": [0.41, 0.41, 11.2, 11.8, 12.2], "log10_prefactor": 15.4}]}]}, "competing_reactions": {"fastest_steps_of_each_reactant_and_ligand": {"Ru(tmm)(CO)3*": [{"step": "Ru(tmm)(CO)3* → Ru(CO)3* + tmm*", "values": "as above"}, {"step": "Ru(tmm)(CO)3* → Ru(tmm)(CO)2* + CO*", "rev-vdW-DF2": [-1.01, 0.14, 11.5, 11.7, 11.9], "r²SCAN+rVV10": [-1.14, 0.13, 11.6, 11.8, 11.9], "optB88-vdW": [-0.92, 0.16, 11.4, 11.6, 11.7], "RPBE": [-0.73, 0.27, 10.2, 10.6, 10.9], "bonds_at_the_saddle": "Ru–O 2.39 Å", "log10_prefactor": 13.0}, {"step": "Ru(tmm)(CO)3* → Ru(CH2C(CH)CH2)(CO)3* + H*", "rev-vdW-DF2": [-0.66, 7.5, 8.6, 9.3], "r²SCAN+rVV10": [-0.69, 0.73, 7.3, 8.4, 9.2], "optB88-vdW": [-0.62, 0.83, 6.3, 7.5, 8.5], "RPBE": [-0.69, 0.84, 6.1, 7.4, 8.3], "bonds_at_the_saddle": "C–H 1.57 Å", "log10_prefactor": 14.8}, {"step": "Ru(tmm)(CO)3* → Ru(tmm)(CO)3(g)", "rev-vdW-DF2": [4.77, 4.77, -32.4, -23.5, -17.3], "r²SCAN+rVV10": [5.42, 5.42, -39.3, -29.2, -22.1], "optB88-vdW": [4.58, 4.58, -30.4, -21.8, -15.9], "RPBE": [2.24, 2.24, -5.4, -1.2, 1.7], "log10_prefactor": 18.5}], "O3*": [{"step": "O3* → O2* + O*, with no saddle by assumption", "values": "as above"}, {"step": "O3* → O2* + O*", "note": "Its lowest proposed path had no saddle. Any further barrier is the height of a pose on that path over the lowest one. In DFT further bonds parted beyond its top.", "rev-vdW-DF2": [-3.34, 10.1, 10.5, 10.7], "r²SCAN+rVV10": [-3.54, 10.0, 10.4, 10.7], "optB88-vdW": [-3.36, 0.18, 10.1, 10.5, 10.7], "RPBE": [-3.2, 0.33, 8.5, 9.2, 9.6], "log10_prefactor": 12.1}, {"step": "O3* → O3(g)", "rev-vdW-DF2": [4.0, 4.0, -26.2, -18.9, -13.8], "r²SCAN+rVV10": [4.37, 4.37, -30.1, -22.1, -16.5], "optB88-vdW": [4.08, 4.08, -27.0, -19.5, -14.3], "RPBE": [3.33, 3.33, -19.0, -13.0, -8.7], "log10_prefactor": 16.3}], "H2*": [{"step": "H2* → 2 H*, with no saddle by assumption", "values": "as above"}, {"step": "H2* → 2 H*", "rev-vdW-DF2": [-0.68, 0.11, 12.3, 12.5, 12.6], "r²SCAN+rVV10": [-0.75, 0.07, 12.7, 12.8, 12.8], "optB88-vdW": [-0.67, 0.12, 12.1, 12.3, 12.4], "RPBE": [-0.64, 0.13, 12.1, 12.2, 12.4], "bonds_at_the_saddle": "H–H 1.23 Å", "log10_prefactor": 13.4}, {"step": "H2* → H2(g)", "values": "as above"}], "tmm*": [{"step": "tmm* → CH2C(CH)CH2* + H*", "values": "as above"}, {"step": "tmm* + O* → CH2C(CH)CH2* + OH*", "rev-vdW-DF2": [0.08, 1.63, -2.4, 0.3, 2.3], "r²SCAN+rVV10": [0.01, 1.69, -3.0, -0.1, 1.9], "optB88-vdW": [0.25, 1.76, -3.8, -0.8, 1.3], "RPBE": [0.27, 1.96, -5.9, -2.5, -0.2], "bonds_at_the_saddle": "C–H 1.48 Å, H–O 1.30 Å", "log10_prefactor": 14.7}], "CO*": [{"step": "CO* → C* + O*", "rev-vdW-DF2": [-0.33, 0.89, 3.5, 5.1, 6.2], "r²SCAN+rVV10": [-0.4, 0.94, 3.0, 4.7, 5.9], "optB88-vdW": [-0.28, 0.9, 3.3, 5.0, 6.1], "RPBE": [-0.35, 0.93, 3.1, 4.8, 6.0], "bonds_at_the_saddle": "C–O 1.93 Å", "log10_prefactor": 13.0}, {"step": "CO* → CO(g)", "values": "as above"}]}, "the_precursor_alone": {"about": "One dose and purge of the precursor on the clean face at 400 °C, in rev-vdW-DF2's simulation.", "gases_given_off_less_taken_up_per_nm2": {"H2(g)": 14, "CO(g)": 14, "Ru(tmm)(CO)3(g)": -4.6, "CO2(g)": 0.017}, "left_on_each_nm2": {"C2*": 9.2}, "one_of_its_routes": "Ru(tmm)(CO)3(g) → Ru(s) + 3 CO(g) + 3 H2(g) + 2 C2*", "steps": [{"step": "Ru(tmm)(CO)3(g) → Ru(tmm)(CO)3*", "values": "as above"}, {"step": "Ru(tmm)(CO)3* → Ru(CO)3* + tmm*", "values": "as above"}, {"step": "Ru(CO)3* → Ru(CO)2* + CO*", "values": "as above"}, {"step": "tmm* → CH2C(CH)CH2* + H*", "values": "as above"}, {"step": "CH2C(CH)CH2* → CH2C(C)CH2* + H*", "values": "as above"}, {"step": "CH2C(C)CH2* → CH2C(C)CH* + H*", "values": "as above"}, {"step": "CH2C(C)CH* → CH2C(C)C* + H*", "values": "as above"}, {"step": "Ru(CO)2* → Ru(CO)* + CO*", "values": "as above"}, {"step": "CH2C(C)C* → CHC(C)C* + H*", "values": "as above"}, {"step": "CHC(C)C* → CCC* + CH*", "rev-vdW-DF2": [-0.85, 0.62, 7.1, 8.2, 9.0], "r²SCAN+rVV10": [-0.93, 0.63, 7.0, 8.1, 8.9], "optB88-vdW": [-0.82, 0.61, 7.2, 8.3, 9.1], "RPBE": [-0.79, 0.62, 7.2, 8.2, 9.0], "bonds_at_the_saddle": "C–C 2.02 Å", "log10_prefactor": 13.7}, {"step": "Ru(CO)* → Ru* + CO*", "values": "as above"}, {"step": "CCC* → C2* + C*", "values": "as above"}, {"step": "CO* → CO(g)", "times": "3", "values": "as above"}, {"step": "CH* → C* + H*", "rev-vdW-DF2": [-0.01, 0.87, 5.1, 6.5, 7.5], "r²SCAN+rVV10": [-0.07, 0.88, 5.0, 6.5, 7.5], "optB88-vdW": [0.03, 0.93, 4.4, 6.0, 7.1], "RPBE": [0.01, 0.92, 4.6, 6.1, 7.2], "bonds_at_the_saddle": "C–H 1.57 Å", "log10_prefactor": 14.2}, {"step": "2 C* → C2*", "values": "as above"}, {"step": "2 H* → H2*, with no saddle by assumption", "times": "3", "values": "as above"}, {"step": "H2* → H2(g)", "times": "3", "values": "as above"}, {"step": "Ru* → Ru(s)", "values": "as above"}]}, "by_thermodynamics": {"about": "Each reactant's most favourable overall reaction by itself or with the film, whatever its rate, among the calculated solids and this network's gases, by rev-vdW-DF2's free energy at 300 °C.", "Ru(tmm)(CO)3": {"reaction": "Ru(tmm)(CO)3(g) → Ru(s) + 4 C(s) + 3/2 CO2(g) + 3/2 CH4(g)", "electronic energy, and free energy at 200, 300 and 400 °C with each gas at 1 bar, in eV": {"rev-vdW-DF2": [-3.36, -4.34, -4.53, -4.72], "r²SCAN+rVV10": [-3.42, -4.4, -4.59, -4.78], "optB88-vdW": [-3.28, -4.26, -4.45, -4.64], "RPBE": [-2.65, -3.63, -3.83, -4.01]}, "agreement": "The functionals agree on the sign at 300 °C, where they differ by up to 0.76 eV, or 17% of its mean size."}, "O3": {"reaction": "3/2 Ru(s) + O3(g) → 3/2 RuO2(s)", "electronic energy, and free energy at 200, 300 and 400 °C with each gas at 1 bar, in eV": {"rev-vdW-DF2": [-6.59, -5.51, -5.3, -5.09], "r²SCAN+rVV10": [-7.4, -6.32, -6.11, -5.9], "optB88-vdW": [-7.05, -5.96, -5.75, -5.54], "RPBE": [-5.23, -4.15, -3.94, -3.73]}, "agreement": "The functionals agree on the sign at 300 °C, where they differ by up to 2.17 eV, or 41% of its mean size."}, "H2": "none"}, "decomposition_in_the_gas": {"method": "Single points in Gaussian bases in our DFT code, on PBE0-D3(BJ) structures, for the single steps that a search with the learned potential OrbMol-v2 found likeliest. Saddles have transition-state theory's rates, and bonds that break without one a ceiling, from rejoining at every collision. The rates are for 10 Pa of the vapour in 100 Pa of N2, and are forward ones alone, so less is lost where the products rejoin. Surfaces, chains and routes of several steps aren't counted, and can be far faster. Against 5 measured rates of silanes' and aluminium alkyls' eliminations at high pressure, the rates were off by a mean factor of 18.1 in ωB97M-V, 19.8 in PBE0-D3(BJ) and 86.0 in r²SCAN-D4. As free-energy barriers, in ωB97M-V, 8 differences between them of over 0.2 eV (0.68 on average) were 29% off, and 100% had the right sign. So ωB97M-V missed our pass mark (tenfold, with differences under 50% off and 85% right in sign). No transition metal's rate was checked, nor the slowing at low pressure. These rates aren't in the simulation.", "Ru(tmm)(CO)3": {"fastest_at_400_°C": "Ru(tmm)(CO)3 → Ru(tmm)(CO)2 + CO", "log10 of a ceiling on the calculated channels' forward rate per second at 200, 300 and 400 °C": {"ωB97M-V": [-0.9, 2.5, 4.6], "PBE0-D3(BJ)": [-3.2, 0.6, 3.2], "r²SCAN-D4": [-3.7, 0.2, 2.9], "ωB97M(2)": [-2.6, 1.1, 3.6], "CCSD(T)": [-1.5, 2.0, 4.3]}}, "O3": {"fastest_at_400_°C": "O3 → O2 + O", "log10 of a ceiling on the calculated channels' forward rate per second at 200, 300 and 400 °C": {"ωB97M-V": [0.5, 1.8, 2.7], "PBE0-D3(BJ)": [0.5, 1.8, 2.7], "r²SCAN-D4": [-1.4, 0.2, 1.4], "ωB97M(2)": [0.3, 1.6, 2.5], "CCSD(T)": [-1.6, 0.1, 1.3]}}, "H2": {"fastest_at_400_°C": "H2 → 2 H", "log10 of a ceiling on the calculated channels' forward rate per second at 200, 300 and 400 °C": {"ωB97M-V": [-39.8, -31.6, -25.8], "PBE0-D3(BJ)": [-38.0, -30.1, -24.5], "r²SCAN-D4": [-39.4, -31.3, -25.6], "ωB97M(2)": [-39.8, -31.6, -25.8], "CCSD(T)": [-40.2, -31.9, -26.1]}}}}, "simulated_growth": {"about": "Simulated every 25 °C. Growth is the metal's atoms a nm² in the last cycle, and counts from 0.15. It's unlimited, as in chemical vapour deposition, if it's over 30 or if a dose of the precursor by itself still deposits over a quarter as much after 200 to 1,900 s of it, on the shared steps, which lack any traps or routes that this cycle's add. That deposit may then still be changing, by tenfold or more. What one reactant deposits otherwise is named at about that share, and etching is a net loss of the metal. Such rates assume an endless supply of gas. Self-limited growth needn't be saturated, since the cycle may clear the residues that stop a reactant by itself. A window is where growth is self-limited, the metal's share of the deposit is within 9 at.% of the film's, the precursor doesn't go on depositing with its residues, and no foreign solid is named. One is named only if it's favoured at the end of every dose (in unlimited growth, of the precursor's), among the elements and the incomplete set of compounds, nearly all binary, that were calculated. The face also has to hold over one atom a nm² of each of its foreign elements, even if only in whole ligands, so a solid may be favoured within a window too. Of several, the one that gains most for each of its atoms is named, though another may be more stable. All four functionals put every checked deposition from a halide, a carbonyl or RuO4 too far uphill, by about half of its enthalpy's mean size, so a lack of growth, or etching, may be false even where they agree.", "doubt": "In the model all sites are alike, and each fragment and top has the best place that was found, so on this face every site can act as the step's edge, and the terraces have no paths of their own. As the precursor lands, a ligand already lets go of much of its hold on the metal, so its binding includes that, and its first barriers aren't those of the whole molecule. Whether a search finds such a form is partly chance, and can make similar precursors' binding differ by over 2 eV. The precursor's carbon has no sink in the model's main runs, so any that stays shuts the face, and limits the growth by assumption. A lack of deposition by the precursor alone, or a window's upper end, is therefore no sign that it's stable. In the other limit, if its carbon can also become graphite with no barrier, which may be too easy, the precursor alone first goes on depositing at 125 °C in rev-vdW-DF2. Only bare C atoms and chains become graphite, so any other fragments can jam the face, and delay that by over 100 K. RuO2 or RuO3 leaves as fast as its vapour pressure in the model allows at 550 to 650 °C in rev-vdW-DF2; 600 to 650 °C in r²SCAN+rVV10; 525 to 650 °C in optB88-vdW; 400 to 600 °C in RPBE. That rate is an upper bound, and the pressure can be several powers of ten off, so any etching, onset or end of growth there is unsure. Up to 400 °C the film is etched as RuO4 in only some functionals (275 to 400 °C in RPBE), so that may be their error.", "rev-vdW-DF2": {"outcomes": {"50 to 100 °C": "no growth of Ru", "125 to 475 °C": "self-limited growth", "500 to 650 °C": "etching"}, "°C": [100, 150, 200, 250, 300, 350, 400], "Ru in a cycle": [0.039, 4.2, 4.5, 4.5, 4.7, 4.6, 4.5], "Ru from the precursor alone, with no sink for its carbon": [0.0051, 0, 0, 0, 0, 0, 0], "Ru from the precursor alone, if its residues can form solids, and its carbon graphite, with no barrier": [0.081, 6.2, 61, 980, 10000, 69000, 130000], "C left in broken ligands by its first dose": [15, 17, 17, 18, 18, 18, 18], "at_100_°C_where_the_cycles_give_no_growth": {"left_on_each_nm2": {"H*": 5.7, "CHCC*": 4.7, "O*": 2.9, "CH3CC*": 0.62}}}, "r²SCAN+rVV10": {"outcomes": {"50 to 100 °C": "no growth of Ru", "125 to 525 °C": "self-limited growth", "550 to 650 °C": "etching"}, "°C": [100, 150, 200, 250, 300, 350, 400], "Ru in a cycle": [0.019, 3.8, 4.4, 4.4, 4.6, 4.6, 4.6], "Ru from the precursor alone, with no sink for its carbon": [0, 0, 0, 0, 0, 0, 0], "Ru from the precursor alone, if its residues can form solids, and its carbon graphite, with no barrier": [0.0097, 1.3, 17, 260, 3000, 24000, 130000], "C left in broken ligands by its first dose": [16, 16, 18, 18, 18, 19, 19], "at_100_°C_where_the_cycles_give_no_growth": {"left_on_each_nm2": {"H*": 6.0, "CH3CC*": 4.3, "O*": 3.0, "CHCC*": 1.4}, "most_limiting_step": "H* + O* → OH*, in the dose and purge of H2. Its barrier on the bare face is 1.38 eV. Made ten times faster both ways, it raises the growth a few cycles later from 0.019 to 0.14, the most of 24 tried that pile up no residue. Over the last 20 of 200 more cycles the mean growth is 0.13 with that haste, and 0.019 without."}}, "optB88-vdW": {"outcomes": {"50 to 125 °C": "no growth of Ru", "150 to 500 °C": "self-limited growth", "525 to 650 °C": "etching"}, "°C": [100, 150, 200, 250, 300, 350, 400], "Ru in a cycle": [0.0053, 3.8, 4.6, 4.7, 4.8, 4.6, 4.3], "Ru from the precursor alone, with no sink for its carbon": [0, 0, 0, 0, 0, 0, 0], "Ru from the precursor alone, if its residues can form solids, and its carbon graphite, with no barrier": [0.013, 1.5, 19, 290, 3200, 24000, 130000], "C left in broken ligands by its first dose": [15, 15, 17, 18, 18, 18, 18], "at_125_°C_where_the_cycles_give_no_growth": {"left_on_each_nm2": {"CHCC*": 5.2, "O*": 3.0, "H*": 2.3, "CH3CC*": 0.34}, "most_limiting_step": "CHCC* → C2* + CH*, in the dose and purge of H2. Its barrier on the bare face is 1.13 eV. Made ten times faster both ways, it raises the growth a few cycles later from 0.00063 to 0.0058, the most of 27 tried that pile up no residue. Over the last 20 of 200 more cycles the mean growth is 0.0063 with that haste, and 0.00063 without."}}, "RPBE": {"outcomes": {"50 °C": "no growth of Ru, with solid RuO2 favoured", "75 to 100 °C": "no growth of Ru", "125 to 250 °C": "self-limited growth", "275 to 650 °C": "etching"}, "°C": [100, 150, 200, 250, 300, 350, 400], "Ru in a cycle": [0.026, 4.2, 4.9, 3.3, -170, -2800, -22000], "Ru from the precursor alone, with no sink for its carbon": [0.0084, 0, 0, 0, 0, 0, 0], "Ru from the precursor alone, if its residues can form solids, and its carbon graphite, with no barrier": [0.052, 3.6, 35, 420, 4200, 29000, 130000], "still_changing_in_the_last_cycle": "100 °C", "C left in broken ligands by its first dose": [12, 13, 15, 15, 14, 14, 13], "at_100_°C_where_the_cycles_give_no_growth": {"left_on_each_nm2": {"O*": 6.3, "CHCC*": 3.7, "CH2CC*": 0.69, "H*": 0.54}, "most_limiting_step": "None was found within a few cycles, but making tmm* + H* → CH3C(CH2)CH2* ten times faster both ways helps later. Over the last 20 of 200 more cycles the mean growth is 0.0089 with that haste, and 0.0032 without. No other step was followed so long."}}, "rev-vdW-DF2, if every adsorbate crowds every other": {"50 to 200 °C": "no growth of Ru, with solid RuO2 favoured", "225 °C": "self-limited growth, with solid C favoured", "250 to 475 °C": "self-limited growth", "500 to 650 °C": "etching"}}, "one_simulated_cycle": {"about": "Cycle 3 of rev-vdW-DF2's simulation at 275 °C, on each nm². Only the largest amounts are given.", "doses": [{"dose": "Ru(tmm)(CO)3", "gases_given_off_less_taken_up": {"CO(g)": 15, "H2(g)": 14, "Ru(tmm)(CO)3(g)": -4.7}, "left_after_its_purge": {"C2*": 8.9, "O*": 0.11}}, {"dose": "O3", "gases_given_off_less_taken_up": {"O2(g)": 24000000, "O3(g)": -16000000, "CO2(g)": 18}, "left_after_its_purge": {"O*": 16}}, {"dose": "H2", "gases_given_off_less_taken_up": {"H2(g)": -15, "H2O(g)": 15}, "left_after_its_purge": {"O*": 0.95}}]}, "simulated_window_up_to_400_°C": {"rev-vdW-DF2": "125 to 400 °C", "r²SCAN+rVV10": "125 to 400 °C", "optB88-vdW": "150 to 400 °C", "RPBE": "125 to 250 °C", "agreement": "All have one, and share 150 to 250 °C.", "rev-vdW-DF2, if every adsorbate crowds every other": "250 to 400 °C", "what the precursor's own deposition leaves of each window if its carbon can also become graphite with no barrier": {"rev-vdW-DF2": "none", "r²SCAN+rVV10": "125 °C", "optB88-vdW": "none", "RPBE": "none"}, "caveat": "Within rev-vdW-DF2's window, a long dose of the precursor by itself favours solid C. It might go on decomposing on that solid, which the model can't show, so a real window may end far lower.", "solids_within_a_cycle": "At 275 °C rev-vdW-DF2 favours solid C after Ru(tmm)(CO)3, by 0.93 eV an atom; and RuO2 after O3, by 0.70 eV an atom. The model keeps such atoms on top, for another dose to remove, so a real film may be less pure, or that solid."}}